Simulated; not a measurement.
{"formula": "Zn3As2O6", "space_group": "Pbam", "property": "orbital make-up of the electronic states", "method": {"name": "r²SCAN, with Löwdin's projections of the states", "program": "our DFT code", "known_error": "In our tests on 61 crystals, our DFT code and VASP agreed within 0.05 eV on a centre and 1 point on a share nine times in ten, but another choice of orbitals often changes a share by 10 to 60% of itself, and typically moves a centre by 0.1 eV, or by 0.3 for an early metal's d and 0.7 for a metal's p."}, "notes": ["Our DFT code projects the states on free atoms' orbitals, made orthogonal by Löwdin's method, and our own script averages over energy, so counts and shares are approximate.", "A shell's centre is the mean energy of the middle 80% of its filled states, over all its element's atoms, and its marks are the means around their 10% and 90% points. Its count includes its share of the bonds, so a formally empty shell has one too.", "What a shell has below the lowest energy that is counted, as in the 2s bands of N, O and F, is left out, so its count can be short.", "In our tests against measurement (in arXiv:1505.05245 and arXiv:2007.11150), r²SCAN put the d states of Zn and Cd 1.6 to 3.2 eV too high.", "Energies are from the valence-band top, and states are counted down to −12 eV, or −17 for Zn 3d and As 4s. A shell may have gaps between its marks, so its centre is a mean and needn't be a level. Weight in a distant band can pull a mark far out, and the centre too.", "The shares of the highest filled and the lowest empty state are means over any states that are degenerate with them. Those within 0.3 eV can differ, since a flatter band nearby can outweigh that state.", "The remaining notes are on the crystal's structure and ground state.", "The gap in r²SCAN is typically 20 to 30% too narrow, by our tests."], "caution": "Some of these results are doubtful; see the notes after them.", "structure": {"cell": {"a": 6.139, "b": 14.375, "c": 7.818}, "sites": [["Zn", "4e", 0, 0, 0.1852], ["Zn", "8i", 0.067, 0.2217, 0.2844], ["As", "4g", 0.0885, 0.6254, 0], ["As", "4h", 0.2268, 0.4017, 0.5], ["O", "4g", 0.1657, 0.0614, 0], ["O", "4h", 0.164, 0.2812, 0.5], ["O", "8i", 0.0863, 0.8957, 0.3261], ["O", "8i", 0.1524, 0.6998, 0.1748]], "relaxed_in": "r²SCAN", "starting_structure": "a measured one from the Crystallography Open Database"}, "values": {"filled_shells": {"Zn 3d": {"electrons_per_atom": 9.9, "centre_eV": -4.72, "lower_mark_eV": -6.0, "upper_mark_eV": -2.6}, "As 4s": {"electrons_per_atom": 1.3, "centre_eV": -6.73, "lower_mark_eV": -9.8, "upper_mark_eV": -0.4}, "As 4p": {"electrons_per_atom": 1.7, "centre_eV": -3.78, "lower_mark_eV": -6.3, "upper_mark_eV": -0.5}, "O 2p": {"electrons_per_atom": 5.2, "centre_eV": -3.36, "lower_mark_eV": -6.9, "upper_mark_eV": -0.9}}, "shares_within_0.3_eV_of_the_valence_band_top_percent": {"O 2p": 55, "As 4p": 17, "As 4s": 17, "Zn 3d": 7, "the rest": 4}, "shares_within_0.3_eV_of_the_conduction_band_bottom_percent": {"As 4p": 43, "O 2p": 16, "the rest": 40}, "shares_of_the_highest_filled_state_percent": {"O 2p": 57, "As 4p": 17, "As 4s": 16, "Zn 3d": 7, "the rest": 3}, "shares_of_the_lowest_empty_state_percent": {"As 4p": 51, "O 2p": 17, "the rest": 32}}, "ground_state": {"method": "r²SCAN", "program": "our DFT code", "energy_above_hull_meV_per_atom": 0, "magnetic_order": "none"}, "notes_on_the_results": {"notes": ["The rest of the states lies in shells that aren't named, such as most elements' outer s, or in no orbital, as between the atoms. At the conduction-band bottom it is so large that the named shells are a poor description. Most metals' empty p shells aren't projected on, so their neighbours' counts and shares take in part of that weight."]}, "run_times": {"this_property": ["Our DFT code, r²SCAN single point with density of states (44 atoms, 48 k-points, 252-point k-mesh for the density of states): 1.8 min on 16 vCPUs (AMD EPYC)."]}}